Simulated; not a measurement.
{"formula": "LiIrF6", "space_group": "R-3", "property": "lattice thermal conductivity", "of": {"temperature_K": 300}, "method": {"name": "the phonons' Boltzmann equation with three-phonon, four-phonon and isotope scattering but none by spins, and wave-like tunnelling between branches, on forces from r²SCAN", "program": "The DFT code, phono3py 4.13 and FourPhonon 1.3, with our own scripts for the force constants", "known_error": "Our test against measurement left out runs that failed such a check."}, "notes": ["Wavevectors q are in the reciprocal axes of the conventional cell.", "The values leave out spin–orbit coupling.", "The remaining notes are on the crystal's structure and ground state.", "The magnetic orders were compared without spin–orbit coupling, which is strong on Ir, and can change which is lowest.", "r²SCAN can choose the wrong magnetic order, or give one to a crystal that really has none."], "caution": "Some of these results are doubtful; see the notes after them.", "structure": {"cell": {"a": 4.995, "c": 13.638}, "sites": [["Li", "3a", 0, 0, 0], ["Ir", "3b", 0, 0, 0.5], ["F", "18f", 0.0133, 0.3753, 0.2477]], "relaxed_in": "r²SCAN", "starting_structure": "a measured one from the Crystallography Open Database"}, "values": {"conductivity_W_per_m_K": null}, "ground_state": {"method": "r²SCAN", "program": "dft", "energy_above_hull_meV_per_atom": 0, "magnetic_order": "antiferromagnetic"}, "notes_on_the_results": {"notes": ["Those differ slightly, which adds to the error of any difference between the runs, and can by itself fail a check.", "The conductivity isn't settled, since the fitted force constants miss the cubic forces by 33.7%, where the limit is 25%. That is a failure of the fit, which in a magnet or a metal can come of the electrons changing their state as the atoms move.", "The solution itself came to 1.60 W/(m K), as a mean over directions. That and the figures below may be far off, and count as no values. The force constants were fitted to the forces in 42 randomly displaced supercells, with Born charges found by perturbation theory with PBEsol+U, on the crystal as relaxed in that, with a U of 2.5 eV on Ir.", "By direction, the solution came to 1.50 W/(m K) in the plane of a and b, and 1.78 along c.", "The forces are those of the antiferromagnetic state that was calculated, at 0 K. Its spins then have less symmetry than the crystal, so the fit averages the force constants over their domains, and misses the harmonic forces by 5.3%. Heat that the spins carry is left out, and so is their scattering of phonons. That scattering would lower the lattice's part, above all where the spins are disordered. In our test at 300 K, MnF₂, MnO and MnTe, and NiO and Fe₂O₃ with a U, came out at 0.7 to 1.4 times their measured conductivities, but Cr₂O₃ at 3.4 times.", "The heat capacity is 2.77 MJ/(m³ K). In displacements as large as classical thermal motion's, the cubic forces are 18% of the harmonic ones. The strongest bonds set that figure, which says little of a loosely held atom. Over all the modes, most of which carry little heat, the phonons' widths are on average 7.5% of their frequencies. Four-phonon collisions make 11% of the scattering of those that carry the heat.", "Half of the heat is carried by phonons below 44 cm⁻¹, and nine tenths below 261, in a spectrum that reaches 699 and whose widest gap runs from 527 to 601. Half is carried by free paths of over 7.0 nm, in modes that hold 1.7% of the heat capacity. Half is carried by phonons that are faster than 1.7 km/s, and half by those that live longer than 3.8 ps. These medians follow whichever modes still carry the heat, so more scattering can raise them.", "By frequency, in steps of 50 cm⁻¹ from zero, the shares of the heat are 57, 25, 3, 1, 3, 2, 1, 0, 0 and 4%, with 4% above 500. By branch, counted from the lowest at each wavevector, the first 6 carry 30, 27, 25, 0, 0 and 3%, and the other 18 together 15%.", "These are the 8 modes with the largest shares of the heat on this mesh of 1,089 wavevectors, each with its number of equivalent wavevectors, its frequency, speed and lifetime, and their joint share: branch 2 at q = (1/11, 0, 0), ×6, 14 cm⁻¹, 2.5 km/s, 34 ps, 6.2%; branch 1 at q = (1/11, 0, 0), ×6, 12 cm⁻¹, 2.2 km/s, 22 ps, 3.2%; branch 3 at q = (0, 0, 1/3), ×2, 28 cm⁻¹, 3.3 km/s, 21 ps, 3.0%; branch 3 at q = (1/11, 0, 0), ×6, 20 cm⁻¹, 3.2 km/s, 9.8 ps, 3.0%; branch 3 at q = (1/11, 0, 1/3), ×6, 34 cm⁻¹, 3.1 km/s, 7.2 ps, 2.0%; branch 1 at q = (0, 1/11, 1/3), ×6, 16 cm⁻¹, 1.8 km/s, 18 ps, 1.6%; branch 1 at q = (1/11, 0, 1/3), ×6, 16 cm⁻¹, 1.6 km/s, 21 ps, 1.6%; branch 2 at q = (0, 1/11, 1/3), ×6, 20 cm⁻¹, 2.0 km/s, 12 ps, 1.4%. The modes nearest Γ also stand for the longer waves that the mesh misses, so their shares, and those of the lowest frequencies, depend on the mesh.", "It would be 13% higher without four-phonon scattering, the same with one isotope of each element, and 1% lower by relaxation times, which treat every collision as resisting the flow. Tunnelling between modes gives 17% of it, or 0.27 W/(m K), which is left out of the shares of the heat above. Our own correction for the longest sound waves, which phono3py's mesh samples poorly, gives 9% of the conductivity. In grains of 100 nm, whose walls scatter every phonon, it is 1.41 W/(m K), or 88% as much. That includes 0.27 W/(m K) of tunnelling, which was calculated again with the walls' scattering added to the modes' widths. Of the heat in those grains, tunnelling aside, half is carried below 49 cm⁻¹ and nine tenths below 300, and the lowest three branches carry 79%. With tunnelling, the conductivity within such a grain is 1.35 W/(m K) along a, 1.35 along b and 1.54 along c. Tunnelling isn't calculated again for the mean values without four-phonon scattering and with one isotope of each element, but is held at 0.27 W/(m K).", "By the fitted force constants, the lowest optical mode at Γ is 106 cm⁻¹, with 100% of its kinetic energy on F; and the lowest mode of the waves that double the cell, at q = (0, 1/2, 1), is 53 cm⁻¹, moving the atoms mostly perpendicular to c, with 66% of its kinetic energy on Ir and 32% on F. A mode can be low because its atoms are heavy, so these shares needn't show which atom is held most loosely.", "At 300 K its phonons are strongly damped. Heat then also shifts their frequencies, which is left out, and can change the value by a third or more.", "A separate calculation of its harmonic spectrum, by frozen waves, found no imaginary mode at its own wavevectors.", "The remaining notes are on the crystal's structure and ground state.", "In its magnetic order, a distortion strains the crystal by up to 1.0% and shifts atoms by up to 0.03 Å, which is averaged out in the structure that is given.", "Without a U, the gap in r²SCAN of a compound with moments on an open d shell can be several times too narrow.", "By the formula's charges, its Ir has four 5d electrons, and in an octahedron spin–orbit coupling usually leaves such an ion with no moment (J = 0). So the real crystal may well have no moments on Ir, and no order of them. In our tests K₂OsBr₆ and Ba₂YIrO₆ kept their moments even with the coupling, though both are really non-magnetic (Warzanowski et al., doi:10.1103/PhysRevB.108.125120, 2023; and Hammerath et al., arXiv:1707.06027, 2017)."]}, "run_times": {"this_property": ["Drawing of randomly displaced supercells: 2 s on 4 vCPUs (AMD EPYC).", "r²SCAN single point, 39 runs (spin-polarised): from 2.0 min (96 atoms, 18 k-points) to 22 min (160 atoms, 32 k-points) on 16 vCPUs (AMD EPYC), summing to 4.5 h.", "r²SCAN single point, with its SCF unconverged, 6 runs (spin-polarised): from 32 min (96 atoms, 30 k-points) to 2.7 h (160 atoms, 12 k-points) on 16 vCPUs (AMD EPYC), summing to 8.7 h.", "r²SCAN single point, 7 runs (spin-polarised): from 9.7 min (96 atoms, 18 k-points) to 1.8 h (160 atoms, 12 k-points) on 32 vCPUs, summing to 7.5 h.", "r²SCAN single point, 2 runs (128 atoms, spin-polarised): 35 min (20 k-points) and 56 min (18 k-points) on 16 vCPUs (AMD EPYC).", "PBEsol+U single point, 4 runs (32 atoms, spin-polarised): from 7 s (24 k-points) to 30 s (108 k-points) on 16 vCPUs (AMD EPYC), summing to 80 s.", "PBEsol+U search for the lowest filling of the orbitals (32 atoms, 8 k-points, spin-polarised, light settings): 2.4 min on 4 vCPUs (AMD EPYC).", "PBEsol+U relaxation (32 atoms, 60 k-points, spin-polarised, 11 steps): 48 s on 16 vCPUs (AMD EPYC).", "PBEsol+U single point with band energies, 2 runs (32 atoms, 108 k-points, spin-polarised): 36 s (bands at 66 k-points) and 62 s (bands at 186 k-points) on 16 vCPUs (AMD EPYC).", "PBEsol+U DFPT permittivity and Born charges with their ground state (32 atoms, 108 k-points, 160-point k-mesh for the field's response in a reduced basis, spin-polarised): 10 min on 32 vCPUs (AMD EPYC).", "phono3py and FourPhonon, phonon Boltzmann transport with three-phonon scattering and randomly sampled four-phonon processes, after a fit of force constants to given forces (8 atoms, 1,089 three-phonon q-points): 3.4 min on 16 vCPUs (AMD EPYC).", "Together these used 482 vCPU-hours."]}}